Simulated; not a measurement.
{"material": "amorphous SiO₂/largely crystalline HfO₂ with an oxide layer of Bi", "family": "dipole layers between amorphous silica and largely crystalline hafnia", "design": {"dopant": "Bi", "codopant": null, "share": 50}, "added_cations_1e14_per_cm2": {"Bi": 7.26}, "method": "Learned potentials made this structure. NEP89 quenched the two films, and PET-MAD relaxed them, and then, with every mass set to 25 u, melted the middle of the stack at 5000 K, held it at 3200 K for 4.5 ps, cooled it to 1400 K in 9 ps and then to 100 K, and relaxed it. r²SCAN at 500 eV (PAW, Γ point, dipole correction) then relaxed it for up to 12 steps, towards 0.12 eV/Å. Atoms tagged 0 stayed where the potentials put them, and those tagged 2 moved as one body. The undoped stacks' and crystalline oxides' values were calculated beforehand in the DFT code, with the same PAW files. A threshold shift is the vacuum step of a blank, which is the same stack with a layer of HfO₂, less this stack's.", "check_against_measurements": "This method missed its check: for six elements, differences between mean shifts were 0.32 V off, where 0.25 was allowed and predicting no change gives 0.44. That supports a large change's direction, and not its size. The other quantities are unchecked. No measured shift was compared for Bi.", "limits": "There is no silicon channel, gate metal or fixed charge, and the layer was put at the interface by hand. The potentials have no explicit long-range electrostatics. PET-MAD's energies favour large dipoles more than r²SCAN's do, so it probably exaggerates differences between layers. The slab's free faces can set its gap. The melt's height is fixed by an assumed volume for each oxide, which the added thickness mostly repeats.", "note": "This is one small glass. Its step scatters from glass to glass by 0.6 to 1.2 V, depending on the layer, so only the mean of many is a prediction. A state's shares are as the DFT code divides it among the atoms, and another division would give other shares.", "zero_of_the_shifts": "The blank only adds HfO₂ to HfO₂, which should shift nothing, yet its vacuum step lies 0.26 ± 0.05 V from that of the stack with no layer, for an unknown cause. So the zero of these shifts is unsure by about that much, and those from the blank were mostly more negative than the measured ones.", "threshold_shift_of_all_cells_V": {"mean": -0.673, "standard_error": 0.064, "cells": 128, "mean_from_the_stack_with_no_layer": -0.408}, "r2SCAN": {"vacuum_step_hafnia_less_silica_eV": -2.089, "slab_gap_eV": 3.483, "highest_filled_state_shares": {"O": 0.75, "Si": 0.04, "Hf": 0.0, "Bi": 0.2}, "lowest_empty_state_shares": {"O": 0.44, "Si": 0.02, "Hf": 0.03, "Bi": 0.52}, "threshold_shift_V": 0.408, "largest_force_left_eV_per_angstrom": 0.066, "dopants": {"Bi": {"effective_coordination_number": 3.49, "oxygen_bond_angstrom": 2.17, "share_of_its_oxygens_on_Si": 0.58, "share_of_its_oxygens_on_Hf": 0.42}}, "Si_O_Si_bridges": 40, "oxygens_on_one_Si": 16, "O_O_bonds": 0}, "structure_from_the_learned_potentials": {"cell_angstrom": [10.5, 10.5, 30.0], "elements": "O O Si O O Si O Si Si O O O Si O O O O O O O O O O Si O O O O O Si Si O Si Si O O O O Si O O O O Si Si O Si Si Si O O Si Si O Si O O O Si O O O Si O Si O O Si O O O Si O O Hf O O O Hf O Hf O O O O O O Hf O O Hf O O O O O Hf O Hf O Hf O Hf O Hf Hf O Hf Hf Hf O Hf O O Hf O O Hf O Hf O Hf O O O O O O O O Hf Hf O Hf O O O O Hf O Hf O O O O Bi Bi O O Bi O O Bi O O O Bi O Bi O Bi Bi O O", "tags": "10111001000001111011110001100110010111100010001010000010110100100001101012122121121112211211112112221122221222212121212211221221111211122221121211111111111111111111", "positions_angstrom": [[7.21, 8.585, 11.862], [4.267, 9.809, 8.968], [2.966, 1.263, 11.905], [10.119, 5.698, 14.328], [1.718, 1.803, 12.819], [1.011, 0.326, 6.921], [6.202, 9.382, 7.048], [0.09, 1.752, 12.977], [4.406, 6.244, 7.39], [1.91, 1.123, 5.82], [3.037, 5.492, 7.781], [6.726, 3.792, 5.36], [10.164, 8.204, 6.808], [1.124, 6.433, 10.128], [10.141, 0.49, 13.885], [7.483, 1.594, 11.731], [10.102, 3.088, 13.766], [7.624, 4.59, 7.778], [1.566, 8.251, 12.817], [7.907, 7.655, 19.996], [4.081, 2.364, 12.309], [2.686, 1.017, 10.342], [8.337, 10.475, 8.039], [10.288, 6.881, 9.35], [7.386, 8.302, 9.087], [1.742, 3.971, 9.508], [8.788, 10.12, 10.541], [5.408, 3.419, 7.642], [9.9, 5.67, 8.344], [2.899, 8.722, 12.094], [6.902, 8.878, 13.439], [10.489, 1.35, 7.627], [3.357, 1.663, 6.346], [1.494, 4.988, 10.764], [8.288, 2.269, 6.707], [0.317, 4.623, 11.834], [2.852, 5.028, 11.627], [3.937, 6.613, 15.101], [8.151, 8.612, 10.52], [9.252, 4.658, 5.856], [2.946, 2.609, 7.628], [0.332, 9.541, 6.195], [2.53, 8.887, 10.516], [2.288, 4.052, 7.956], [7.985, 3.82, 6.388], [8.599, 2.178, 9.342], [8.685, 1.249, 10.742], [4.647, 9.438, 7.427], [2.782, 10.123, 9.489], [0.233, 6.815, 6.174], [1.908, 10.267, 8.145], [6.268, 4.406, 8.632], [8.918, 1.454, 7.945], [4.84, 5.424, 6.024], [5.895, 9.449, 17.362], [10.433, 8.205, 8.423], [4.122, 7.782, 12.612], [6.445, 3.928, 10.122], [7.622, 9.087, 7.702], [9.254, 7.401, 10.536], [4.16, 0.255, 6.574], [5.475, 5.844, 8.598], [9.812, 4.62, 13.141], [4.175, 7.852, 7.18], [10.364, 5.351, 6.812], [8.543, 8.26, 6.649], [1.026, 4.237, 6.955], [4.792, 6.791, 13.752], [4.175, 4.24, 17.219], [4.233, 2.712, 5.43], [10.09, 1.667, 11.449], [5.255, 3.833, 6.046], [5.745, 7.854, 17.049], [6.704, 0.705, 24.579], [6.965, 2.416, 20.402], [6.707, 4.204, 24.589], [1.453, 0.702, 24.58], [0.309, 2.529, 18.949], [2.748, 9.445, 24.211], [7.352, 9.875, 16.888], [1.685, 5.827, 20.421], [9.474, 2.452, 22.82], [5.794, 5.593, 18.76], [2.831, 0.688, 20.892], [6.199, 5.41, 16.007], [9.145, 7.704, 24.632], [6.752, 5.951, 22.628], [9.546, 4.188, 19.155], [8.046, 4.452, 20.435], [6.749, 9.454, 22.622], [6.913, 9.27, 20.55], [2.834, 9.61, 18.899], [5.564, 7.708, 21.049], [0.971, 7.697, 20.868], [6.753, 2.461, 22.626], [5.563, 0.749, 20.975], [1.66, 2.435, 20.525], [1.501, 5.948, 22.628], [2.751, 2.448, 24.214], [6.705, 7.706, 24.581], [1.544, 8.892, 17.35], [5.171, 2.446, 15.027], [8.0, 9.451, 24.206], [4.221, 9.447, 22.82], [0.087, 0.702, 23.106], [8.001, 2.45, 24.21], [8.046, 0.468, 20.189], [8.001, 5.951, 24.213], [2.749, 5.946, 24.215], [0.086, 7.701, 23.107], [3.894, 7.698, 24.638], [6.729, 6.076, 20.447], [3.899, 4.197, 24.64], [4.71, 10.454, 16.862], [5.335, 7.699, 23.11], [0.256, 9.65, 18.842], [4.223, 5.949, 22.827], [1.489, 9.624, 20.485], [1.452, 7.698, 24.583], [0.09, 4.202, 23.11], [5.572, 4.11, 20.965], [4.232, 4.104, 19.395], [9.145, 0.699, 24.631], [9.472, 9.452, 22.814], [5.569, 2.359, 18.954], [3.893, 0.693, 24.633], [1.503, 2.458, 22.626], [10.498, 7.695, 16.565], [0.272, 4.204, 20.94], [9.655, 0.682, 16.884], [9.589, 0.885, 18.85], [5.34, 4.201, 23.114], [0.547, 5.57, 18.795], [4.189, 0.677, 19.401], [2.806, 4.099, 20.852], [4.225, 2.451, 22.826], [1.499, 9.449, 22.624], [9.148, 4.2, 24.634], [5.334, 0.699, 23.108], [3.312, 5.928, 19.2], [4.339, 6.307, 17.161], [1.456, 4.201, 24.588], [0.257, 0.751, 20.905], [9.473, 5.951, 22.824], [8.297, 4.705, 12.631], [0.279, 8.839, 14.331], [3.296, 4.097, 13.405], [5.706, 9.664, 18.97], [3.077, 2.35, 19.011], [0.555, 5.684, 16.504], [3.347, 10.278, 12.51], [8.281, 2.555, 18.795], [8.271, 0.612, 15.356], [1.793, 9.744, 15.623], [8.992, 5.166, 17.275], [5.948, 10.124, 13.873], [4.257, 0.526, 14.816], [5.013, 5.287, 13.155], [6.61, 3.505, 12.138], [8.254, 9.123, 14.329], [6.073, 3.385, 16.691], [7.729, 6.761, 16.221], [6.27, 7.474, 14.041], [2.56, 7.236, 17.185]]}, "structure_after_r2SCAN": {"cell_angstrom": [10.5, 10.5, 30.0], "elements": "O O Si O O Si O Si Si O O O Si O O O O O O O O O O Si O O O O O Si Si O Si Si O O O O Si O O O O Si Si O Si Si Si O O Si Si O Si O O O Si O O O Si O Si O O Si O O O Si O O Hf O O O Hf O Hf O O O O O O Hf O O Hf O O O O O Hf O Hf O Hf O Hf O Hf Hf O Hf Hf Hf O Hf O O Hf O O Hf O Hf O Hf O O O O O O O O Hf Hf O Hf O O O O Hf O Hf O O O O Bi Bi O O Bi O O Bi O O O Bi O Bi O Bi Bi O O", "tags": "10111001000001111011110001100110010111100010001010000010110100100001101012122121121112211211112112221122221222212121212211221221111211122221121211111111111111111111", "positions_angstrom": [[7.174, 8.661, 11.725], [4.267, 9.809, 8.968], [2.985, 1.213, 11.87], [9.882, 5.642, 14.219], [1.798, 1.862, 12.794], [1.011, 0.326, 6.921], [6.202, 9.382, 7.048], [0.172, 1.753, 12.858], [4.406, 6.244, 7.39], [1.91, 1.123, 5.82], [3.037, 5.492, 7.781], [6.726, 3.792, 5.36], [10.164, 8.204, 6.808], [1.14, 6.438, 10.106], [10.271, 0.449, 13.717], [7.68, 1.467, 11.786], [10.097, 3.061, 13.64], [7.624, 4.59, 7.778], [1.686, 8.051, 12.815], [8.218, 7.408, 19.691], [4.154, 2.254, 12.226], [2.661, 0.982, 10.324], [8.337, 10.475, 8.039], [10.288, 6.881, 9.35], [7.386, 8.302, 9.087], [1.76, 3.968, 9.514], [8.945, 10.074, 10.481], [5.408, 3.419, 7.642], [9.9, 5.67, 8.344], [2.94, 8.638, 12.029], [6.934, 8.812, 13.316], [10.489, 1.35, 7.627], [3.357, 1.663, 6.346], [1.434, 4.978, 10.75], [8.288, 2.269, 6.707], [0.136, 4.645, 11.686], [2.687, 5.006, 11.749], [4.112, 6.277, 14.787], [8.198, 8.619, 10.472], [9.252, 4.658, 5.856], [2.946, 2.609, 7.628], [0.332, 9.541, 6.195], [2.5, 8.854, 10.481], [2.288, 4.052, 7.956], [7.985, 3.82, 6.388], [8.599, 2.178, 9.342], [8.808, 1.199, 10.697], [4.647, 9.438, 7.427], [2.774, 10.098, 9.474], [0.233, 6.815, 6.174], [1.908, 10.267, 8.145], [6.268, 4.406, 8.632], [8.918, 1.454, 7.945], [4.84, 5.424, 6.024], [6.059, 9.303, 17.08], [10.433, 8.205, 8.423], [4.227, 7.74, 12.435], [6.431, 3.861, 10.096], [7.622, 9.087, 7.702], [9.255, 7.372, 10.538], [4.16, 0.255, 6.574], [5.475, 5.844, 8.598], [9.68, 4.544, 12.995], [4.175, 7.852, 7.18], [10.364, 5.351, 6.812], [8.543, 8.26, 6.649], [1.026, 4.237, 6.955], [4.947, 6.657, 13.448], [4.461, 4.031, 16.919], [4.233, 2.712, 5.43], [10.246, 1.656, 11.312], [5.255, 3.833, 6.046], [5.73, 7.8, 16.65], [7.004, 0.448, 24.242], [7.246, 2.161, 20.074], [7.007, 3.947, 24.252], [1.752, 0.445, 24.242], [0.59, 2.24, 18.598], [3.048, 9.188, 23.873], [7.517, 9.788, 16.677], [1.997, 5.574, 20.112], [9.774, 2.195, 22.483], [6.093, 5.374, 18.424], [3.109, 0.446, 20.539], [6.528, 5.216, 15.678], [9.445, 7.447, 24.294], [7.052, 5.694, 22.29], [9.831, 3.9, 18.796], [8.342, 4.202, 20.076], [7.049, 9.197, 22.285], [7.201, 9.004, 20.219], [3.123, 9.301, 18.605], [5.861, 7.442, 20.717], [1.246, 7.434, 20.529], [7.053, 2.204, 22.288], [5.85, 0.524, 20.644], [1.941, 2.184, 20.175], [1.8, 5.691, 22.29], [3.051, 2.191, 23.876], [7.004, 7.448, 24.243], [1.835, 8.636, 17.109], [5.423, 2.356, 14.748], [8.3, 9.194, 23.868], [4.52, 9.19, 22.483], [0.386, 0.445, 22.768], [8.301, 2.193, 23.872], [8.325, 0.203, 19.856], [8.301, 5.694, 23.875], [3.049, 5.689, 23.878], [0.386, 7.444, 22.769], [4.194, 7.441, 24.3], [7.037, 5.831, 20.111], [4.199, 3.94, 24.302], [4.911, 10.45, 16.754], [5.635, 7.442, 22.772], [0.536, 9.396, 18.533], [4.523, 5.692, 22.489], [1.774, 9.375, 20.171], [1.752, 7.441, 24.245], [0.389, 3.945, 22.773], [5.868, 3.883, 20.635], [4.518, 3.878, 19.072], [9.445, 0.442, 24.294], [9.772, 9.195, 22.477], [5.856, 2.146, 18.645], [4.193, 0.436, 24.296], [1.803, 2.201, 22.289], [10.775, 7.445, 16.334], [0.562, 3.955, 20.584], [9.889, 0.371, 16.549], [9.85, 0.609, 18.513], [5.64, 3.944, 22.776], [0.92, 5.248, 18.432], [4.481, 0.452, 19.054], [3.096, 3.847, 20.527], [4.525, 2.194, 22.489], [1.799, 9.192, 22.286], [9.448, 3.942, 24.296], [5.634, 0.442, 22.77], [3.626, 5.728, 18.927], [4.667, 6.118, 16.851], [1.756, 3.944, 24.251], [0.541, 0.499, 20.583], [9.773, 5.694, 22.486], [8.148, 4.596, 12.596], [0.397, 8.83, 14.226], [3.456, 4.048, 13.384], [5.94, 9.388, 18.705], [3.351, 2.126, 18.674], [1.033, 5.494, 16.306], [3.291, 10.213, 12.497], [8.563, 2.287, 18.462], [8.384, 0.51, 15.135], [2.048, 9.584, 15.442], [9.354, 4.873, 16.965], [5.956, 9.992, 13.852], [4.335, 0.523, 14.715], [5.12, 5.196, 12.743], [6.572, 3.29, 12.068], [8.338, 9.067, 14.11], [6.383, 3.228, 16.401], [8.31, 6.349, 15.69], [6.392, 7.34, 13.791], [2.774, 6.905, 16.877]]}, "run_times": ["melt and quench of 2 cells with the learned potential PET-MAD, 64 runs (164 atoms): 2,056 to 6,137 s each on 4 vCPUs (AMD EPYC, Intel Xeon).", "r²SCAN relaxation, 128 runs (164 atoms): 102 to 1,683 s each on 16 vCPUs (AMD EPYC, Intel Xeon).", "HSE06 single point, 4 runs (164 atoms): 392 to 1,036 s each on 16 vCPUs (AMD EPYC, Intel Xeon)."]}